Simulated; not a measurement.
{"formula": "Ge4SeS3", "space_group": "P-1", "property": "a dopant's or impurity's charge states, levels and formation energy", "of": {"defect": "interstitial Ni"}, "series": ["Guests between the atoms in Ge4SeS3 (P-1)", "Ni between the atoms in different crystals"], "results": {"r²SCAN+rVV10": {"method": {"name": "r²SCAN+rVV10 supercell at one k-point, searched from several starting structures in PBEsol, corrected for its size, and set against HSE06's band edges, with the energies of the states that are stable or nearly so from a larger supercell of 144 atoms at four k-points", "program": "VASP 6.6.1 for the supercells and the alignment of the band edges, and our DFT code for the host's permittivities, gap in HSE06 and competing phases, with our own scripts for the search, the relaxations and the size correction", "known_error": "As it's run here, against 10 measured levels of interstitials (all in Si or Ge), this method was 0.08 eV off on average, or 7% of the gap (18% at worst), where guessing mid-gap is 27% off. Any that it didn't find in the gap (2) count as at its edge. That passed our mark. The tests of the method as it's run here weren't blind: the calculation, and our rules for which values count, were refined after results on those cases had been seen, though nothing was fitted to them. Formation energies were checked only for 8 interstitial 3d metals in Si, and were 0.43 eV (16%) from measured ones on average, and mostly too low.", "formation_energies": "They are VASP's, all raised by 0.05 eV, which is our DFT code's difference from it on single points at a charge of 0, each with its own elements. That is because VASP's PAW files here are lighter."}, "values": {"host_band_gap_in_HSE06_eV": 1.62, "stable_charges": [2, 1, 0, -2], "transition_levels": [{"charges": "+2/+1", "above_valence_band_eV": 0.21, "below_conduction_band_eV": 1.4}, {"charges": "+1/0", "above_valence_band_eV": 0.53, "below_conduction_band_eV": 1.08}, {"charges": "0/-2", "above_valence_band_eV": 1.35, "below_conduction_band_eV": 0.27}], "formation_energy_with_fermi_level_at_valence_band_top_eV": {"+2": 0.64, "+1": 0.85, "0": 1.39, "-1": 3.05, "-2": 4.09}, "formation_energy_with_fermi_level_in_mid_gap_eV": 1.39, "growth_for_these_energies": {"favours_the_defect": "most", "chemical_potentials_from_elements_at_0_K_eV": {"Ni": -0.74}, "in_equilibrium_with": ["the phases into which the crystal would decompose, in its place", "elemental Ge", "solid GeS₂ from the Materials Project", "solid NiGeS from our own calculations"]}, "unpaired_electrons": {"+2": null, "+1": 1, "0": 0, "-2": 0}}, "bader_charges": {"method": "Bader's partition of r²SCAN+rVV10's density in our DFT code, on VASP's structures and spins, in units of e. They are usually much smaller than formal charges.", "by_the_cell's_charge": {"+2": {"guest": 0.47, "nearest_neighbours": [{"element": "Ge", "count": 3, "mean_charge": 0.85, "in_the_perfect_crystal": 0.82}, {"element": "S", "count": 3, "mean_charge": -0.84, "in_the_perfect_crystal": -0.86}]}, "+1": {"guest": 0.28, "nearest_neighbours": [{"element": "Ge", "count": 3, "mean_charge": 0.81, "in_the_perfect_crystal": 0.82}, {"element": "S", "count": 2, "mean_charge": -0.84, "in_the_perfect_crystal": -0.86}]}, "0": {"guest": 0.15, "nearest_neighbours": [{"element": "Ge", "count": 3, "mean_charge": 0.76, "in_the_perfect_crystal": 0.82}, {"element": "S", "count": 2, "mean_charge": -0.85, "in_the_perfect_crystal": -0.86}]}, "−2": {"guest": 0.05, "nearest_neighbours": [{"element": "Ge", "count": 2, "mean_charge": 0.57, "in_the_perfect_crystal": 0.83}, {"element": "S", "count": 2, "mean_charge": -0.87, "in_the_perfect_crystal": -0.86}]}}}, "second_code": {"method": "Our DFT code repeated the stable states in r²SCAN+rVV10 as single points on VASP's structures and spins, with its own PAW files and its own energies of the elements. It then searched each for a lower electronic state, with the spin free and the atoms held. The structures, the band edges, any change in a larger supercell and any hydrogen-like estimate are taken from the first calculation, so those aren't checked.", "levels_above_valence_band": {"(+2/+1)": {"VASP_eV": 0.21, "dft_eV": 0.24, "difference_as_percent_of_the_gap": 1.7}, "(+1/0)": {"VASP_eV": 0.53, "dft_eV": 0.57, "difference_as_percent_of_the_gap": 2.0}, "(0/−2)": {"VASP_eV": 1.35, "dft_eV": 1.36, "difference_as_percent_of_the_gap": 0.8}}, "formation_energy_from_the_elements_in_mid_gap": {"VASP_eV": 0.6, "dft_eV": 0.65, "difference_as_percent": 8.3}, "search_by_charge": {"+2": "It found no state more than 0.05 eV lower.", "+1": "It found no state more than 0.05 eV lower.", "0": "It found no state more than 0.05 eV lower.", "−2": "It found no state more than 0.05 eV lower."}}, "g0w0": {"method": "Our DFT code ran G₀W₀ from r²SCAN, without spin–orbit coupling, on the host's own cell, with a k-mesh of 3×3×2, and on the defect's closed shells, with the supercell's 64 sites and one k-point. A closed shell's quasiparticle gives the level with the atoms held, and our own code corrects that for the cell's size, taking its charge as a point. VASP's energy of the relaxation that follows is added where an electron leaves, and subtracted where one arrives. A level that takes several electrons at once is the mean of its steps. These levels weren't converged in the cell's size or checked against measurements, and a d or f level can depend strongly on the functional from which G₀W₀ starts.", "host's_gap_eV": 1.77, "levels": {"(+1/0)": {"r²SCAN+rVV10's_level_as_percent_of_HSE06's_gap": 33, "G₀W₀'s_level_above_its_valence_band_eV": 0.61, "as_percent_of_its_gap": 35, "steps": [{"from_charge": 0, "to_charge": 1, "G₀W₀'s_level_with_the_atoms_held_eV": 0.29, "r²SCAN+rVV10's_relaxation_energy_eV": 0.34, "change_in_a_larger_supercell_eV": -0.02}]}}}}, "HSE06": {"method": {"name": "HSE06 supercell at one k-point, with the atoms relaxed from where r²SCAN+rVV10 left them after a search in PBEsol, and also from where the other hybrid did, and corrected for its size, with r²SCAN+rVV10's changes of energy in a larger supercell of 144 atoms at four k-points", "program": "Our DFT code, after the semilocal runs in VASP 6.6.1, with our own scripts for the search, the relaxations and the size correction", "known_error": "As it's run here, against 9 measured levels of interstitials (all in Si or Ge), this method was 0.13 eV off on average, or 12% of the gap (28% at worst), where guessing mid-gap is 26% off. Any that it didn't find in the gap (2) count as at its edge. That missed our pass mark, since it lacked over a fifth of the levels. It gave no value for 1 more. The tests of the method as it's run here weren't blind: the calculation, and our rules for which values count, were refined after results on those cases had been seen, though nothing was fitted to them."}, "values": {"host_band_gap_eV": 1.64, "stable_charges": [2, 1, 0, -2], "further_charges_may_be_stable": true, "transition_levels": [{"charges": "+2/+1", "above_valence_band_eV": 0.38, "below_conduction_band_eV": 1.25}, {"charges": "+1/0", "above_valence_band_eV": 0.92, "below_conduction_band_eV": 0.72}, {"charges": "0/-2", "above_valence_band_eV": 1.41, "below_conduction_band_eV": 0.23}], "capture_of_a_carrier": {"check_of_the_relaxation_energy": {"method": "r²SCAN+rVV10 in VASP, on its own structures, corrected for each cell's size", "in_the_first_supercell_at_one_k_point_eV": 0.34, "in_144_atoms_with_four_k_points_eV": 0.33}, "charge_before": 0, "captures": "hole", "zero_phonon_line_eV": 0.92, "relaxation_energy_eV": 0.54, "mean_phonon_energy_meV": 16, "huang_rhys_factor": 33.8, "classical_barrier_to_nonradiative_capture_eV": 0.07, "emission_peak_if_radiative_eV": null, "emission_width_at_300_K_eV": null}}}, "DD-RSH-CAM": {"method": {"name": "DD-RSH-CAM supercell at one k-point, with the atoms relaxed from where r²SCAN+rVV10 left them after a search in PBEsol, and corrected for its size, with r²SCAN+rVV10's changes of energy in a larger supercell of 144 atoms at four k-points", "program": "Our DFT code, after the semilocal runs in VASP 6.6.1, with our own scripts for the search, the relaxations and the size correction", "known_error": "As it's run here, against 9 measured levels of interstitials (all in Si or Ge), this method was 0.23 eV off on average, or 20% of the gap (54% at worst), and mostly too high, where guessing mid-gap is 26% off. Any that it didn't find in the gap (2) count as at its edge. That missed our pass mark, since it lacked over a fifth of the levels. It gave no value for 1 more. The tests of the method as it's run here weren't blind: the calculation, and our rules for which values count, were refined after results on those cases had been seen, though nothing was fitted to them."}, "values": {"stable_charges": null, "transition_levels": null}}}, "formation_energy_from_the_elements_in_mid_gap": {"about": "The guest comes from its element at 0 K, and any atom that it replaces returns to its own, so no compound limits their chemical potentials. The Fermi level is in the middle of HSE06's gap, and each method has its own lowest charge there. The elements have r²SCAN's structures and magnetic orders in each method, but for weak moments and moves worth under 0.05 eV, and any change that r²SCAN found in a larger supercell is added in each. Unless it's noted otherwise, the r²SCAN and rev-vdW-DF2 values are VASP's, shifted by our DFT code's difference from it on single points in r²SCAN. The HSE06 value comes from the same code and supercells as its levels, with no dispersion forces. The rev-vdW-DF2 value comes from single points in VASP on r²SCAN's structures and spins, at each charge within 0.5 eV of the lowest in r²SCAN. HSE06's and rev-vdW-DF2's formation energies haven't been checked against measurements. The charge in mid-gap is 0 in r²SCAN+rVV10, +1 in HSE06, 0 in rev-vdW-DF2. HSE06's value rests on elemental Ni, and a hybrid is poorly suited to a magnetic metal.", "r²SCAN+rVV10": {"program": "VASP, shifted towards our DFT code", "charge": 0, "energy_eV": 0.65}, "HSE06": {"program": "our DFT code", "charge": 1, "energy_eV": 0.55, "by_charge_with_fermi_level_at_valence_band_top_eV": {"+2": -0.66, "+1": -0.27, "0": 0.65, "−2": 3.47}}, "rev-vdW-DF2": {"program": "VASP, shifted towards our DFT code", "charge": 0, "energy_eV": 0.56}, "agreement": {"on_the_sign": "they agree", "spread_eV": 0.1, "spread_as_percent_of_the_mean_size": 17}}, "explaining_quantities": {"about": "These are for the first supercell, and the charges that came out stable, except those whose energy is only an estimate. Each functional relaxes from the last one's structure, and stops once it's predicted to gain under 8 meV more (16 in r²SCAN, after its first step), so distances may be a few hundredths of an Å off its own minimum, or still the last one's. One k-point can split bonds that should be equal, by as much as 6% for a soft centre in a narrow gap, and so a splitting of that size doesn't show a real distortion. A guest's move off its site may be false too. Orbitals are Kohn–Sham ones at the supercell's one k-point, which misses the band edges, and count from that functional's own valence-band top with no correction for the cell's charge, so they aren't transition levels. The nearest atoms needn't all be bonded.", "host_band_edges_on_r²SCAN+rVV10's_structure_with_the_mean_potentials_aligned": {"r²SCAN+rVV10": {"valence_band_top_eV": 0.0, "conduction_band_bottom_eV": 1.24}, "HSE06": {"valence_band_top_eV": -0.19, "conduction_band_bottom_eV": 1.43}}, "host_static_permittivity_in_r²SCAN_principal_values": [16.8, 17.2, 20.9], "r²SCAN+rVV10": {"moments_and_shares": "within VASP's atomic spheres", "by_charge": {"+2": {"is_settled": false, "nearest_atoms_Å": {"Ge": [2.32, 2.48, 2.52], "S": [2.34, 2.38, 2.39]}, "largest_move_of_a_host_atom_Å": 0.55, "the_cell's_moment_μB": 2, "moment_on_the_guest_μB": 1.02, "highest_filled_orbital": {"eV": -0.1, "percent_on_the_guest": 14}, "lowest_empty_orbital": {"eV": 0.44, "percent_on_the_guest": 60}}, "+1": {"nearest_atoms_Å": {"S": [2.19, 2.36, 2.7], "Ge": [2.31, 2.38, 2.54]}, "largest_move_of_a_host_atom_Å": 0.37, "the_cell's_moment_μB": 1, "moment_on_the_guest_μB": 0.53, "highest_filled_orbital": {"eV": 0.0, "percent_on_the_guest": 21}, "lowest_empty_orbital": {"eV": 0.57, "percent_on_the_guest": 45}}, "0": {"nearest_atoms_Å": {"S": [2.14, 2.58, 2.62], "Ge": [2.32, 2.38, 2.41]}, "largest_move_of_a_host_atom_Å": 0.55, "the_cell's_moment_μB": 0, "highest_filled_orbital": {"eV": 0.16, "percent_on_the_guest": 26}, "lowest_empty_orbital": {"eV": 1.29, "percent_on_the_guest": 14}}, "-2": {"nearest_atoms_Å": {"S": [2.15, 2.21], "Ge": [2.24, 2.24]}, "largest_move_of_a_host_atom_Å": 0.9, "the_cell's_moment_μB": 0, "highest_filled_orbital": {"eV": 0.6, "percent_on_the_guest": 30}, "lowest_empty_orbital": {"eV": 1.31, "percent_on_the_guest": 3}}}}, "HSE06": {"moments_and_shares": "Hirshfeld's and Voronoi's, in our DFT code", "by_charge": {"+2": {"nearest_atoms_Å": {"Ge": [2.36, 2.52, 2.55], "S": [2.37, 2.42, 2.43]}, "largest_move_of_a_host_atom_Å": 0.52, "the_cell's_moment_μB": 2, "moment_on_the_guest_μB": 1.27, "highest_filled_orbital": {"eV": -0.2, "percent_on_the_guest": 4}, "lowest_empty_orbital": {"eV": 1.25, "percent_on_the_guest": 36}}, "+1": {"nearest_atoms_Å": {"S": [2.24, 2.38, 2.76], "Ge": [2.35, 2.42, 2.62]}, "largest_move_of_a_host_atom_Å": 0.36, "the_cell's_moment_μB": 1, "moment_on_the_guest_μB": 0.81, "highest_filled_orbital": {"eV": -0.12, "percent_on_the_guest": 7}, "lowest_empty_orbital": {"eV": 1.49, "percent_on_the_guest": 14}}, "0": {"nearest_atoms_Å": {"S": [2.13, 2.62, 2.65], "Ge": [2.33, 2.36, 2.4]}, "largest_move_of_a_host_atom_Å": 0.54, "the_cell's_moment_μB": 0, "highest_filled_orbital": {"eV": 0.23, "percent_on_the_guest": 18}, "lowest_empty_orbital": {"eV": 1.71, "percent_on_the_guest": 5}}, "-2": {"nearest_atoms_Å": {"S": [2.16, 2.24], "Ge": [2.24, 2.26]}, "largest_move_of_a_host_atom_Å": 0.88, "the_cell's_moment_μB": 0, "highest_filled_orbital": {"eV": 0.63, "percent_on_the_guest": 16}, "lowest_empty_orbital": {"eV": 1.71, "percent_on_the_guest": 2}}}}}, "structure": {"host": {"relaxed_in": "r²SCAN+rVV10", "relaxed_by": "our DFT code", "cell": {"a": 5.773, "b": 5.773, "c": 11.269, "alpha": 101.96, "beta": 101.63, "gamma": 101.46}, "sites": [["Ge", "2i", 0.1141, 0.2519, 0.1172], ["Ge", "2i", 0.2436, 0.6238, 0.6297], ["Ge", "2i", 0.2426, 0.8629, 0.371], ["Ge", "2i", 0.3783, 0.2491, 0.8775], ["Se", "2i", 0.299, 0.2985, 0.3499], ["S", "2i", 0.1939, 0.2135, 0.657], ["S", "2i", 0.2077, 0.6946, 0.1495], ["S", "2i", 0.2966, 0.8087, 0.8512]], "starting_structure": "an ordered model of a disordered alloy, made by putting other elements into a structure from the Materials Project or the Crystallography Open Database and relaxing it with the learned potential PET-OMat"}, "defect_in_r²SCAN+rVV10": {"supercell_vectors_Å": [[2.353, -11.303, 0.0], [-11.546, -0.059, -0.001], [-3.515, 2.827, -10.665]], "the_16_nearest_atoms_from_the_guest_by_charge_Å": {"+2, not settled": [["Ge", -1.54, 1.22, 1.23], ["S", 0.92, -0.69, -2.04], ["S", 1.9, 0.58, 1.31], ["S", -0.2, -2.0, 1.3], ["Ge", -1.47, -1.07, -1.68], ["Ge", 0.72, 1.71, -1.7], ["Ge", 2.24, -1.83, 1.09], ["Se", -0.99, 0.81, 3.6], ["S", -2.74, 2.23, -1.87], ["S", -1.51, 3.55, 1.32], ["S", -3.8, 0.7, 1.31], ["Ge", 0.92, 3.89, 1.0], ["Ge", -3.62, -1.75, 0.99], ["Ge", -0.77, -1.73, 3.71], ["S", -1.48, -3.42, -1.89], ["Ge", 1.53, 1.14, 3.73]], "+1": [["S", -1.29, 0.5, 1.7], ["Ge", 1.33, -1.3, -1.36], ["S", 0.08, 1.86, -1.45], ["Ge", 1.79, 0.88, 1.29], ["Ge", -0.9, -1.89, 1.43], ["S", -2.11, -0.78, -1.48], ["Ge", -2.36, 1.64, -1.24], ["S", 2.58, -2.38, 1.72], ["S", 1.46, 3.26, 1.66], ["Se", 0.78, -0.92, -3.75], ["S", 3.62, -0.83, -1.5], ["Ge", 3.49, 1.6, -1.21], ["S", 1.33, -3.64, -1.47], ["Ge", 0.61, 1.61, -3.87], ["Se", 1.87, 0.5, 3.8], ["Ge", -1.09, -4.03, -1.18]], "0": [["S", -1.23, 0.88, 1.51], ["Ge", 1.41, -1.16, -1.43], ["Ge", 1.86, 0.98, 1.12], ["Ge", -0.63, -2.03, 1.14], ["S", 0.23, 2.01, -1.6], ["S", -1.97, -0.65, -1.6], ["Ge", -2.2, 1.77, -1.41], ["S", 2.72, -2.25, 1.56], ["Se", 0.9, -0.79, -3.84], ["S", 1.56, 3.39, 1.52], ["S", -3.06, -2.28, 1.52], ["S", 3.72, -0.69, -1.61], ["S", 1.44, -3.51, -1.6], ["S", -0.18, -2.18, 3.53], ["Ge", -1.18, 0.99, 3.88], ["Se", 1.99, 0.64, 3.65]], "-2": [["S", 1.4, -0.27, 1.6], ["S", 0.14, -1.65, -1.47], ["Ge", 0.28, 1.83, -1.26], ["Ge", -1.89, 0.34, 1.15], ["Ge", -2.2, -1.87, -1.23], ["Ge", 0.18, 3.06, 1.31], ["Ge", 1.5, -2.69, 1.33], ["S", 2.74, 1.39, -1.58], ["S", -0.92, -3.05, 1.6], ["S", -2.18, 2.71, 1.59], ["S", -1.47, -0.15, 3.59], ["S", -3.37, 1.46, -1.57], ["Se", -0.42, 1.43, -3.72], ["Ge", 3.82, 0.22, 1.3], ["Ge", 3.44, -1.76, -1.32], ["Ge", 0.85, 0.14, 4.0]]}}}, "notes": {"on all the methods": ["Charges from +4 to −2 were calculated, in a supercell of 64 atoms whose images lie 11.5 Å apart. There, at one mean-value k-point, away from Γ, VASP relaxed 268 defect structures with PBEsol, and then, with r²SCAN+rVV10, the best at each charge that the defect held. A relaxation stops, often at its first step in the second functional, once it is predicted to gain under 4 meV more in the first or 8 meV in the second (16 after its first step), and that gain is counted. One that runs out of steps may have up to 50 meV left. The size correction (after Kumagai and Oba) uses a static permittivity of 17 to 21 by axis. Of the structures in PBEsol, 144 began from random places, at charges of +3, +2, +1, 0, −1 and −2, and 24 of these came to no usable end. An earlier best structure at each such charge was also relaxed further in PBEsol, towards a tolerance of 0.2 meV. Where PBEsol left other forms near the best there, the lowest few were relaxed in r²SCAN+rVV10 too. Last, four in PBEsol began from the best structure of a nearby charge. That stage, with its finds carried to nearby charges, lowered the first supercell's own state by 0.06 eV at −1 and 0.09 eV at −2. Since the first supercell's size can decide between close structures, one more of them, at a charge of 0, was relaxed in r²SCAN+rVV10 in a larger one too. No clearly lower state came of that.", "Only its likeliest places and some random ones were calculated, so a lower one may have been missed.", "A guest that takes a host atom's site, and leaves that atom between the others, can count as this defect too, but the search often misses such forms. The values aren't compared with those of the two as separate defects, which may cost less.", "Every value leaves out spin–orbit coupling, which in r²SCAN+rVV10 hardly changes the host's gap.", "The host was relaxed with its symmetry kept. On a coarser k-mesh that both codes took, VASP's gap with the supercell's PAW files differs from our DFT code's in HSE06 by +0.005 eV (+0.3%), and in DD-RSH-CAM by +0.045 eV (+2.9%). The conduction-band bottom is set by our DFT code's gap, so depths below it from VASP's cells would change by as much against VASP's own.", "DD-RSH-CAM's share of exact exchange comes from the electronic permittivity in r²SCAN, and wasn't made self-consistent. Fitted to the screening in the random-phase approximation on r²SCAN's bands, its inverse range is 1.26 Å⁻¹.", "The search can still miss a lower structure. In 91 settled defects of a random sample, twelve further random starting structures at each charge that they held lowered the least energy at some Fermi level by over 0.1 eV in 11, in r²SCAN's first supercell. The median of those falls was 0.4 eV (17% of the gap), and the largest 1.9 eV. Counting unstable charges too, 27 of 424 states fell by over 0.1 eV. This record's search had one more round than was tested there, and how often that still misses a structure wasn't measured.", "At a charge of −1 and −2, the search's last stage replaced its earlier state, for a gain of under 0.5 eV. That earlier state could still be the lower in a larger supercell or a hybrid.", "To scale any error here, 0.1 eV is 6.2% of this crystal's gap in HSE06. The tests and other runs of ours that the methods' notes cite mostly used earlier builds of the programs."], "on r²SCAN+rVV10": ["Aligned by the mean electrostatic potential, HSE06's valence-band top lies 0.19 eV below r²SCAN+rVV10's, and its conduction-band bottom 0.19 eV above r²SCAN+rVV10's, whose gap is 1.24 eV with the supercell's settings. Unless it is said below, a deep level stays put while those edges move, so its depth changes by that edge's shift.", "With r²SCAN+rVV10, VASP also relaxed the states that are stable or nearly so in a larger supercell, of 144 atoms whose images lie 15.3 Å apart, and corrected them likewise. That changed their energies by +0.01 eV at +2, 0.00 eV at +1, −0.01 eV at 0, +0.03 eV at −1 and +0.03 eV at −2. In that cell they and the perfect crystal were last relaxed with four k-points in place of one, which by itself changed their energies by up to 0.01 eV, except that a state with a trapped or a widely spread carrier kept one, and takes that change from a state without it. One more state was run in that cell, but at a charge of +3, a carrier that was held in the first cell didn't stay localised there by our test, which can be too strict, so its energy is less sure. The results include those changes, while the structures and the relaxation that follows a capture are the first cell's. Any other charge takes the change of the nearest one that was repeated. Counting from the valence-band top, the first cell alone gave (+2/+1) at 0.22 eV; (+1/0) at 0.55 eV; (0/−2) at 1.33 eV.", "The level (0/−2) takes more than one electron at once (negative U), and there the charge −1 lies 0.31 eV higher.", "At a charge of +2, with two unpaired electrons and 60% of the atoms' spin on one Ni, it has 3 Ge at 2.32 to 2.52 Å and 3 S at 2.34 to 2.39 Å. At a charge of +1, with one unpaired electron and 59% of the atoms' spin on one Ni, it has 2 S at 2.19 to 2.36 Å and 3 Ge at 2.31 to 2.54 Å. At a charge of 0, it has 2 S at 2.14 to 2.58 Å and 3 Ge at 2.32 to 2.41 Å. At a charge of −2, it has 2 S at 2.15 to 2.21 Å and 2 Ge at 2.24 Å, and one Ge atom has moved 0.9 Å away from it.", "These energies put the crystal 27 meV per atom above its competing phases of other formulas, which is within the functional's error, so it is taken as level with them, which narrows the chemical potentials' range or fixes them. From its element at 0 K, whatever else that would form, it costs 0.74 eV less.", "The following capture's numbers are only for information, and aren't settled, since a carrier has a wide orbital, which so small a cell confines. At a charge of −2 the defect can capture a hole from the valence-band top, which frees 1.04 eV. The atoms then rearrange, by 42.1 amu^½ Å in mass-weighted distance. An atom moves by 1.5 Å or more, even to the nearest copy of the final structure. Any error in HSE06's gap passes into these energies. This capture is at the level (−1/−2), 1.04 eV above the valence-band top and 0.58 eV below the conduction-band bottom. That isn't among the levels above, since the state at a charge of −1 misses being stable by 0.31 eV where it comes nearest. In that state, with one unpaired electron and 32% of the atoms' spin on one Ni, it has 1 S at 2.14 Å, 3 Ge at 2.33 to 2.39 Å and 1 Se at 2.61 Å.", "Where Ni has a partly filled d or f shell, its levels are less sure, since r²SCAN misplaces such a shell. The spin isn't settled, since in the first supercell, with no unpaired electrons the charge of +2 lies only about 0.09 eV higher than with two. That near the valence-band top, and at so high a charge, (+2/+1) may not lie in the gap at all, given the error of the correction for the cell's size. That near the conduction-band bottom, and at so high a charge, (0/−2) may not lie in the gap at all, given the error of the correction for the cell's size.", "These numbers aren't settled, and are only for information. With the Fermi level at the valence-band top, the formation energy came out at 1.68 eV at a charge of +4.", "The chemical potentials rest on energies at 0 K in r²SCAN+rVV10, by our DFT code, of the elements, the host and any competing phases, each relaxed within its symmetry and searched for lower magnetic states in small cells. Those phases were picked from lists of known and predicted crystals by earlier calculations and learned potentials' estimates, so one may have been missed. Unmeasured cells that seem to be only the host with a little of the guest weren't counted.", "The potentials depend on a compound of which our lists have no measured structure. If it isn't really so stable, the defect would usually cost less.", "Only the nearest neighbours are listed, so longer bonds may be left out."], "on HSE06": ["Our DFT code then relaxed the perfect cell and ten of the defect's structures in HSE06, on the same lattice but without dispersion forces. The perfect cell's atoms moved by up to 0.02 Å, which gained 0.02 eV, and the defect's structures were given the same moves beforehand. The valence-band top and the gap of 1.64 eV are HSE06's by our DFT code for the crystal's own cell, whose atoms were relaxed likewise, but on a k-mesh and with its symmetry kept. That widened the gap by 0.02 eV.", "At each structure's end our DFT code searched for a lower electronic state, with the net spin free. The atoms were held in that search, so it can miss a state that is lower only once they have moved. At a charge of +4 it found a state 0.07 eV lower, with a net moment of 0.0 μB, which isn't counted, since a carrier is in a band or a wide orbital there, which gains too much by exchange with itself in so small a cell.", "At a charge of +1 the defect was also relaxed from the structure and spin that it has in DD-RSH-CAM, which gave no clearly lower state that it holds tightly. At a charge of 0 the defect was also relaxed from the structure and spin that it has in DD-RSH-CAM, which gave no clearly lower state that it holds tightly.", "With r²SCAN+rVV10, VASP also relaxed the states that are stable or nearly so in a larger supercell, of 144 atoms whose images lie 15.3 Å apart, and corrected them likewise. That changed their energies by +0.01 eV at +2, 0.00 eV at +1, −0.01 eV at 0, +0.03 eV at −1 and +0.03 eV at −2. In that cell they and the perfect crystal were last relaxed with four k-points in place of one, which by itself changed their energies by up to 0.01 eV, except that a state with a trapped or a widely spread carrier kept one, and takes that change from a state without it. One more state was run in that cell, but at a charge of +3, a carrier that was held in the first cell didn't stay localised there by our test, which can be too strict, so its energy is less sure. HSE06 wasn't run in that cell, and its energies at those charges are given the same changes. Any other charge takes the change of the nearest one that was repeated.", "As the Fermi level rises through the gap, the defect's charge goes from +2 to +1, then 0, then −2. (+2/+1) lies 0.38 eV above the valence-band top and 1.25 eV below the conduction-band bottom. (+1/0) lies 0.92 eV above the valence-band top and 0.72 eV below the conduction-band bottom. (0/−2) lies 1.41 eV above the valence-band top and 0.23 eV below the conduction-band bottom. It takes more than one electron at once, but there the charge −1 lies 0.09 eV higher, so near that a negative U isn't shown.", "Counting from the valence-band top, the study from r²SCAN+rVV10's energies, in HSE06's gap of 1.62 eV on r²SCAN's structure, has (+2/+1) at 0.21 eV; (+1/0) at 0.53 eV; (0/−2) at 1.35 eV.", "At a charge of +2, with two unpaired electrons and 64% of the atoms' spin on one Ni, it has 3 Ge at 2.36 to 2.55 Å and 3 S at 2.37 to 2.43 Å. At a charge of +1, with one unpaired electron and 75% of the atoms' spin on one Ni, it has 2 S at 2.24 to 2.38 Å and 3 Ge at 2.35 to 2.62 Å. At a charge of 0, it has 1 S at 2.13 Å and 3 Ge at 2.33 to 2.40 Å. At a charge of −2, it has 2 S at 2.16 to 2.24 Å and 2 Ge at 2.25 Å, and one Ge atom has moved 0.9 Å away from it.", "The defect's own relaxation in HSE06 gained 0.08 eV at +4, 0.04 eV at +3, 0.04 eV at +2, 0.07 eV at +1, 0.02 eV at 0, 0.05 eV at −1 and 0.03 eV at −2.", "At a charge of 0 the defect can capture a hole from the valence-band top, which frees 0.92 eV. The atoms then move, by 5.6 amu^½ Å in mass-weighted distance, and give 0.54 eV to phonons, so the emission peaks at 0.38 eV. Of that relaxation, 0.06 eV is the correction for the cell's size, mostly for the ions' polarisation beyond it. The motion and its forces are only those within the cell. By the forces that set off that motion, the phonons' mean energy is 16 meV, and so the Huang–Rhys factor is 34. That makes the band 0.22 eV wide at half its height in the cold, and 0.40 eV at 300 K. The two states' parabolas cross 0.07 eV up, which is the classical barrier to capture without light. Any error in HSE06's gap passes into these energies. Stiff modes rule the phonons' mean energy, so the Huang–Rhys factor is a lower bound. This isn't the light of a transition within Ni's own d or f shells, which wasn't calculated. By these energies so much of what the capture frees goes to phonons that it would hardly give light, so its peak and width are only for information. This hybrid's light, as it's calculated here, wasn't checked against measurement.", "Where Ni has a partly filled d or f shell, its levels are less sure, since its starting structures and spins come from semilocal functionals, and a hybrid too can misplace such a shell. That near the conduction-band bottom, and at so high a charge, (0/−2) may not lie in the gap at all, given the error of the correction for the cell's size.", "Only the nearest neighbours are listed, so longer bonds may be left out."], "on DD-RSH-CAM": ["Our DFT code then relaxed the perfect cell and eight of the defect's structures in DD-RSH-CAM, on the same lattice but without dispersion forces. The perfect cell's atoms moved by up to 0.01 Å, which gained 0.01 eV, and the defect's structures were given the same moves beforehand. The valence-band top and the gap of 1.57 eV are DD-RSH-CAM's by our DFT code for the crystal's own cell, whose atoms were relaxed likewise, but on a k-mesh and with its symmetry kept. That widened the gap by 0.01 eV. DD-RSH-CAM's share of exact exchange falls from 100% at short range to 9% at long range, which is the inverse of the crystal's electronic permittivity, and is half way between at 0.4 Å.", "At each structure's end our DFT code searched for a lower electronic state, with the net spin free. The atoms were held in that search, so it can miss a state that is lower only once they have moved. At a charge of 0 the state that counts is that search's, with opposed moments and no net spin, and lies 1.05 eV below the state with no net spin from which the search began, which is part of its gain on relaxing. At a charge of −1 the state that counts is that search's, with one unpaired electron, and lies 0.16 eV below the state with one unpaired electron from which the search began, which is part of its gain on relaxing.", "With r²SCAN+rVV10, VASP also relaxed the states that are stable or nearly so in a larger supercell, of 144 atoms whose images lie 15.3 Å apart, and corrected them likewise. That changed their energies by +0.01 eV at +2, 0.00 eV at +1, −0.01 eV at 0, +0.03 eV at −1 and +0.03 eV at −2. In that cell they and the perfect crystal were last relaxed with four k-points in place of one, which by itself changed their energies by up to 0.01 eV, except that a state with a trapped or a widely spread carrier kept one, and takes that change from a state without it. One more state was run in that cell, but at a charge of +3, a carrier that was held in the first cell didn't stay localised there by our test, which can be too strict, so its energy is less sure. DD-RSH-CAM wasn't run in that cell, and its energies at those charges are given the same changes. Any other charge takes the change of the nearest one that was repeated.", "Its levels in DD-RSH-CAM aren't settled, since not every run finished soundly.", "Counting from the valence-band top, the study from r²SCAN+rVV10's energies, in HSE06's gap of 1.6 eV, has (+2/+1) at 0.21 eV; (+1/0) at 0.53 eV; (0/−2) at 1.35 eV. That puts (+2/+1) 1.40 eV, (+1/0) 1.08 eV and (0/−2) 0.27 eV below HSE06's conduction-band bottom.", "These further numbers aren't settled. A state at a charge of −2 isn't counted, since our DFT code's search led to an electronic state 0.58 eV lower, for which there is no sound result. If it is counted, then by DD-RSH-CAM's own states, at +4, +3, +2, +1, 0, −1 and −2, (+2/+1) lies 0.63 eV below the conduction-band bottom, (+1/0) lies 0.35 eV below the conduction-band bottom, (0/−1) lies 0.25 eV below the conduction-band bottom and the uncounted state at a charge of −2 misses being stable by 1.11 eV. The energy of so spread an electron depends on the cell. At its one k-point, the perfect crystal's lowest empty level lies 0.13 eV above the conduction-band bottom, and the electron gains up to 0.15 eV by exchange with itself."]}, "run_times": ["HSE06 single point, with a search for lower states, in our DFT code, 2 runs (64 to 65 atoms): 380 to 410 s each on 8 vCPUs (AMD EPYC).", "HSE06 relaxation, with a search for lower states, in our DFT code, 11 runs (64 to 65 atoms): 220 to 4,465 s each on 8 vCPUs (AMD EPYC, Intel Xeon).", "HSE06 band edges of the host in our DFT code, 2 runs (16 atoms): 30 to 55 s each on 16 vCPUs (AMD EPYC).", "HSE06 relaxation of the host's own cell in our DFT code (16 atoms): 64 s on 8 vCPUs (Intel Xeon).", "DD-RSH-CAM single point, with a search for lower states, in our DFT code (64 atoms): 375 s on 8 vCPUs (AMD EPYC).", "DD-RSH-CAM relaxation, with a search for lower states, in our DFT code, 10 runs (64 to 65 atoms): 543 to 10,842 s each on 8 vCPUs (AMD EPYC, Intel Xeon).", "DD-RSH-CAM band edges of the host in our DFT code, 2 runs (16 atoms): 67 to 84 s each on 16 vCPUs (Intel Xeon).", "DD-RSH-CAM relaxation of the host's own cell in our DFT code (16 atoms): 215 s on 8 vCPUs (Intel Xeon).", "HSE06 single point of a reference in our DFT code (1 atoms): 94 s on 8 vCPUs (AMD EPYC).", "r²SCAN+rVV10 single point, with a search for lower states, in our DFT code, 5 runs (64 to 65 atoms): 55 to 114 s each on 8 vCPUs (AMD EPYC).", "r²SCAN+rVV10 single point of a reference in our DFT code (1 atoms): 5 s on 8 vCPUs (AMD EPYC).", "G₀W₀ of the host in our DFT code (16 atoms): 33 s on 16 vCPUs (AMD EPYC).", "G₀W₀ of a doped supercell in our DFT code (65 atoms): 158 s on 16 vCPUs (Intel Xeon)."]}